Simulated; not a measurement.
{"formula": "SrAg2Au4", "space_group": "I4/mmm", "property": "band gap", "method": {"name": "HSE06, without phonons or spin–orbit coupling", "program": "dft", "known_error": "In our tests HSE06 closed several narrow gaps, of up to 0.3 eV, and an optical one of 0.75 eV. A zero can also be false where the real crystal has a lower symmetry."}, "values": {"band_gap_eV": 0.0, "band_gap_with_spin_orbit_eV": null}, "structure": {"cell": {"a": 7.246, "c": 5.417}, "sites": [["Sr", "2a", 0, 0, 0], ["Ag", "4d", 0, 0.5, 0.25], ["Au", "8h", 0.3049, 0.3049, 0]], "relaxed_in": "r²SCAN", "starting_structure": "a calculated one from the Alexandria database"}, "ground_state": {"method": "r²SCAN", "program": "dft", "energy_above_hull_meV_per_atom": 4, "band_gap_eV": 0.0, "band_gap_with_spin_orbit_eV": 0.0, "magnetic_order": "none"}, "notes_on_the_results": {"notes": ["HSE06 with spin–orbit coupling wasn't run, since so plain a metal would have no gap with it either."]}, "run_times": {"this_property": ["HSE06 single point with band energies (7 atoms, 5×5×5 k-mesh, bands at 6 k-points): 79 s on 16 vCPUs (AMD EPYC)."]}}